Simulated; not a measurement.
{"formula": "AgSeO4", "space_group": "C2/c", "property": "infrared spectrum", "method": {"name": "r²SCAN, from the harmonic vibrations at Γ and the Born charges, with those charges from Berry phases, and with the electronic permittivity in HSE06", "program": "dft", "known_error": "In our tests of r²SCAN on 200 measured infrared and Raman lines of 41 crystals, half of the frequencies were within 1.6% and nine in ten within 7%, soft ones worst, but no intensity was compared with a measurement; none of those tests was on a magnet."}, "notes": ["In our tests HSE06's electronic permittivity was 5% below the measured one in MnO, and 7 to 25% below PBEsol+U's in four oxides.", "By symmetry, the optical modes are 7Ag + 8Bg, seen in Raman spectra alone; and 9Au + 9Bu, seen in infrared spectra alone.", "Only a few kinds of bond are examined in naming a mode's motion, so it may also stretch others.", "The lines are at their harmonic, transverse frequencies. Stability away from Γ wasn't calculated. Intensities are areas, averaged over directions and for a mole of the formula as it's written. A relative one has the largest as 100, and is null where symmetry forbids the line. Brackets give the direction of the field that is absorbed. Only the main shares of the kinetic energy are given.", "The remaining notes are on the crystal's structure and ground state.", "r²SCAN can choose the wrong magnetic order, or give one to a crystal that really has none."], "caution": "Some of these results are doubtful; see the notes after them.", "values": {"infrared_active_lines": 18, "strongest_line_cm-1": 791, "its_intensity_km_per_mol": 1003, "total_intensity_km_per_mol": 3561, "highest_polar_longitudinal_frequency_cm-1": 890, "lines": [{"frequency_cm-1": 66, "symmetry": "Bu (⊥ b)", "relative_intensity": 0, "raman_active": false, "kinetic_energy": "Ag 89%"}, {"frequency_cm-1": 79, "symmetry": "Au (∥ b)", "relative_intensity": 0, "raman_active": false, "kinetic_energy": "Ag 71%"}, {"frequency_cm-1": 87, "symmetry": "Ag", "relative_intensity": null, "raman_active": true, "kinetic_energy": "Se 54%, O 46%", "motion": "shifts SeO₄ groups"}, {"frequency_cm-1": 97, "symmetry": "Bg", "relative_intensity": null, "raman_active": true, "kinetic_energy": "O 59%, Se 41%", "motion": "shifts SeO₄ groups"}, {"frequency_cm-1": 110, "symmetry": "Au (∥ b)", "relative_intensity": 0, "raman_active": false, "kinetic_energy": "Ag 74%, O 25%"}, {"frequency_cm-1": 139, "symmetry": "Bg", "relative_intensity": null, "raman_active": true, "kinetic_energy": "O 81%, Se 19%", "motion": "turns SeO₄ groups"}, {"frequency_cm-1": 142, "symmetry": "Bu (⊥ b)", "relative_intensity": 1, "raman_active": false, "kinetic_energy": "O 81%, Ag 18%", "motion": "turns SeO₄ groups"}, {"frequency_cm-1": 150, "symmetry": "Bu (⊥ b)", "relative_intensity": 0, "raman_active": false, "kinetic_energy": "O 88%", "motion": "turns SeO₄ groups"}, {"frequency_cm-1": 172, "symmetry": "Au (∥ b)", "relative_intensity": 4, "raman_active": false, "kinetic_energy": "Ag 76%, O 19%"}, {"frequency_cm-1": 182, "symmetry": "Bg", "relative_intensity": null, "raman_active": true, "kinetic_energy": "Se 53%, O 47%", "motion": "shifts SeO₄ groups"}, {"frequency_cm-1": 204, "symmetry": "Bg", "relative_intensity": null, "raman_active": true, "kinetic_energy": "O 85%", "motion": "turns SeO₄ groups"}, {"frequency_cm-1": 227, "symmetry": "Bu (⊥ b)", "relative_intensity": 5, "raman_active": false, "kinetic_energy": "Ag 48%, Se 36%, O 16%"}, {"frequency_cm-1": 252, "symmetry": "Bu (⊥ b)", "relative_intensity": 10, "raman_active": false, "kinetic_energy": "Ag 38%, O 33%, Se 29%"}, {"frequency_cm-1": 269, "symmetry": "Au (∥ b)", "relative_intensity": 0, "raman_active": false, "kinetic_energy": "O 98%", "motion": "bends SeO₄ groups"}, {"frequency_cm-1": 272, "symmetry": "Ag", "relative_intensity": null, "raman_active": true, "kinetic_energy": "O 100%", "motion": "bends SeO₄ groups"}, {"frequency_cm-1": 296, "symmetry": "Ag", "relative_intensity": null, "raman_active": true, "kinetic_energy": "O 88%", "motion": "turns SeO₄ groups"}, {"frequency_cm-1": 312, "symmetry": "Au (∥ b)", "relative_intensity": 4, "raman_active": false, "kinetic_energy": "O 70%, Se 20%", "motion": "bends SeO₄ groups"}, {"frequency_cm-1": 358, "symmetry": "Ag", "relative_intensity": null, "raman_active": true, "kinetic_energy": "O 89%", "motion": "bends SeO₄ groups"}, {"frequency_cm-1": 383, "symmetry": "Au (∥ b)", "relative_intensity": 6, "raman_active": false, "kinetic_energy": "O 75%, Ag 19%", "motion": "stretches Ag–O"}, {"frequency_cm-1": 422, "symmetry": "Ag", "relative_intensity": null, "raman_active": true, "kinetic_energy": "O 97%", "motion": "bends SeO₄ groups"}, {"frequency_cm-1": 422, "symmetry": "Bg", "relative_intensity": null, "raman_active": true, "kinetic_energy": "O 84%, Se 16%", "motion": "bends SeO₄ groups"}, {"frequency_cm-1": 438, "symmetry": "Bu (⊥ b)", "relative_intensity": 25, "raman_active": false, "kinetic_energy": "O 83%", "motion": "bends SeO₄ groups"}, {"frequency_cm-1": 465, "symmetry": "Bg", "relative_intensity": null, "raman_active": true, "kinetic_energy": "O 87%", "motion": "bends SeO₄ groups"}, {"frequency_cm-1": 469, "symmetry": "Au (∥ b)", "relative_intensity": 0, "raman_active": false, "kinetic_energy": "O 91%", "motion": "bends SeO₄ groups"}, {"frequency_cm-1": 474, "symmetry": "Bu (⊥ b)", "relative_intensity": 38, "raman_active": false, "kinetic_energy": "O 78%, Se 15%", "motion": "bends SeO₄ groups"}, {"frequency_cm-1": 789, "symmetry": "Au (∥ b)", "relative_intensity": 63, "raman_active": false, "kinetic_energy": "O 81%, Se 19%", "motion": "stretches Se–O antisymmetrically"}, {"frequency_cm-1": 791, "symmetry": "Bu (⊥ b)", "relative_intensity": 100, "raman_active": false, "kinetic_energy": "O 81%, Se 19%", "motion": "stretches Se–O antisymmetrically"}, {"frequency_cm-1": 795, "symmetry": "Ag", "relative_intensity": null, "raman_active": true, "kinetic_energy": "O 82%, Se 18%", "motion": "stretches Se–O antisymmetrically"}, {"frequency_cm-1": 807, "symmetry": "Bu (⊥ b)", "relative_intensity": 93, "raman_active": false, "kinetic_energy": "O 81%, Se 19%", "motion": "stretches Se–O antisymmetrically"}, {"frequency_cm-1": 813, "symmetry": "Au (∥ b)", "relative_intensity": 3, "raman_active": false, "kinetic_energy": "O 99%", "motion": "stretches Se–O symmetrically"}, {"frequency_cm-1": 813, "symmetry": "Ag", "relative_intensity": null, "raman_active": true, "kinetic_energy": "O 99%", "motion": "stretches Se–O symmetrically"}, {"frequency_cm-1": 816, "symmetry": "Bg", "relative_intensity": null, "raman_active": true, "kinetic_energy": "O 79%, Se 21%", "motion": "stretches Se–O antisymmetrically"}, {"frequency_cm-1": 865, "symmetry": "Bg", "relative_intensity": null, "raman_active": true, "kinetic_energy": "O 79%, Se 21%", "motion": "stretches Se–O antisymmetrically"}]}, "structure": {"cell": {"a": 8.368, "b": 5.424, "c": 8.228, "beta": 95.35}, "sites": [["Ag", "4c", 0.25, 0.25, 0], ["Se", "4e", 0, 0.0831, 0.25], ["O", "8f", 0.0139, 0.2545, 0.0853], ["O", "8f", 0.1657, 0.0849, 0.7722]], "relaxed_in": "r²SCAN", "starting_structure": "a calculated one, made by putting other elements into a structure from the Materials Project or the Crystallography Open Database and relaxing it with the learned potential PET-OMat"}, "ground_state": {"method": "r²SCAN", "program": "dft", "energy_above_hull_meV_per_atom": 19, "magnetic_order": "ferromagnetic"}, "notes_on_the_results": {"notes": ["The second strongest line, at 807 cm⁻¹, is 93% as strong as the strongest, so a small error could make them change places.", "The Born charges, as means over directions and each element's atoms, are 2.18 for Ag, 4.21 for Se and −1.60 for O. A line's dipole needn't follow from the mean Born charges, since their principal values run from 0.94 to 2.98 for Ag and from −2.92 to −0.77 for O.", "The remaining notes are on the crystal's structure and ground state.", "The crystal's relaxation moved far from the starting structure.", "Without a U, the gap in r²SCAN of a compound with moments on an open d shell can be several times too narrow."]}, "run_times": {"this_property": ["r²SCAN finite-difference Γ-point phonons with their ground state (12 atoms, 96 k-points, spin-polarised): 4.2 min on 16 vCPUs (Intel Xeon).", "r²SCAN single point with Berry-phase polarisation, 20 runs (12 atoms, 144 k-points, spin-polarised): 6 to 31 s each on 16 vCPUs, summing to 6.3 min.", "HSE06 single point (12 atoms, 30 k-points, spin-polarised): 15 s on 16 vCPUs (AMD EPYC).", "HSE06 DFPT permittivity and Born charges with their ground state (12 atoms, 30 k-points, further k-points of its own for the field's response, spin-polarised): 1.9 min on 32 vCPUs (AMD EPYC).", "Together these used 3.9 vCPU-hours."]}}